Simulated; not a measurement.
{"formula": "HgCdS2", "space_group": "P3m1", "property": "Pockels effect", "method": {"name": "r²SCAN perturbation theory for χ⁽²⁾, the Raman tensors and the Born charges, and r²SCAN+rVV10 finite displacements for the vibrations at Γ, in a clamped cell at 0 K and at low optical frequency", "program": "The DFT code, with our own scripts for combining those by Veithen, Gonze and Ghosez's formula", "known_error": "The error of these figures isn't known, since our tests against measurement counted no such run."}, "notes": ["The values leave out spin–orbit coupling.", "The remaining notes are on the crystal's structure and ground state.", "Without spin–orbit coupling, a narrow gap in r²SCAN+rVV10 of a compound of Sb, Te, Hg or Tl can be too wide as well as too narrow."], "caution": "Some of these results are doubtful; see the notes after them.", "structure": {"cell": {"a": 4.159, "c": 6.765}, "sites": [["Hg", "1a", 0, 0, 0], ["Cd", "1b", "1/3", "2/3", 0.497], ["S", "1a", 0, 0, 0.378], ["S", "1b", "1/3", "2/3", 0.8727]], "relaxed_in": "r²SCAN+rVV10", "starting_structure": "a calculated one, made by putting other elements into a structure from the Materials Project or the Crystallography Open Database and relaxing it with the learned potential PET-OMat"}, "values": {"largest_r_pm_per_V": null, "largest_n3r_pm_per_V": null, "largest_n3r_over_the_permittivity_along_the_field_pm_per_V": null}, "ground_state": {"method": "r²SCAN+rVV10", "program": "dft", "energy_above_hull_meV_per_atom": 25, "magnetic_order": "none"}, "notes_on_the_results": {"notes": ["This run failed a check, so its figures are only in these notes, as calculated, and aren't given as values. In r²SCAN+rVV10 the least direct gap is only 0.55 eV, under our limit of 0.7 eV, below which a response of third order depends strongly on the gap, and may not be converged.", "The electrons' response keeps r²SCAN's own gap, which is about 0.6 eV on its k-mesh, though a mesh can miss the band edges. The cell is clamped, as above its acoustic resonances, so the part that a piezoelectric strain adds is left out.", "r in pm/V, with its electrons' and its ions' parts in brackets, and x along a and z along c: r₃₃ = −7.17 (−3.36, −3.80), r₂₂ = −4.98 (−2.37, −2.61), r₁₃ = +3.29 (+0.54, +2.75), r₅₁ = +2.24 (+0.57, +1.67), and symmetry gives the rest.", "The largest coefficient for any polarisation of the light and direction of the field is 7.17 pm/V, for light polarised along c and a field along c. The clamped permittivity along that field is 12.8.", "Of that coefficient, taken as positive, the electrons give +3.36 pm/V and the ions +3.80. The ions' largest part comes from the vibration at 203 cm⁻¹ (+3.67 pm/V, with its kinetic energy 78% on S and 19% on Cd).", "The electrons' refractive index n at low frequency is 2.715 for light polarised across c and 2.648 along it. A field E changes the refractive index n by −n³rE/2.", "The product n³r reaches 133 pm/V, for about the same light and field as r.", "The ratio of n³r to the clamped permittivity along the field reaches 10.4 pm/V, for about the same light and field as r."]}, "run_times": {"this_property": ["r²SCAN DFPT Raman tensors and χ⁽²⁾ with their ground state (4 atoms, 144 k-points, 600-point k-mesh for the density and further k-points of its own for the field's response): 83 s on 16 vCPUs (AMD EPYC).", "r²SCAN+rVV10 finite-difference Γ-point phonons with their ground state (4 atoms, 450 k-points): 67 s on 4 vCPUs (Intel Xeon Platinum 8488C).", "r²SCAN DFPT permittivity and Born charges with their ground state (4 atoms, 450 k-points, further k-points of its own for the field's response): 26 s on 4 vCPUs (AMD EPYC 9R45).", "Together these used 28 vCPU-minutes."]}}